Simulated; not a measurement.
{"formula": "NaCeMo2O8", "space_group": "I-4", "property": "magnetic ordering temperature, exchange couplings and magnons", "method": {"name": "r²SCAN+U (U = 1 eV on Ce and 2.7 eV on Mo) fit to collinear orders' energies, with a classical Monte Carlo", "program": "The DFT code and UppASD 6.0.2", "known_error": "Our tests had too few crystals with such spins to give its error."}, "notes": ["These values belong to the calculated collinear order, which may well not be the real one, and another order would have others.", "The couplings are from the energies of collinear orders, with the relaxed crystal held. 6 runs were made, in cells of up to 24 atoms. The k-meshes have 32 to 36 points.", "The Curie–Weiss temperature is much rougher than an ordering temperature, and can have the wrong sign where couplings compete.", "With the same couplings, quantum spins S would have mean-field and Curie–Weiss temperatures (S + 1)/S times as large as these classical ones.", "With a U the couplings and magnons may still be too strong. Classical spins order too low, which can hide that in the temperature.", "The remaining notes are on the crystal's structure and ground state.", "In our tests on UO₂, CeO₂ and CeF₃, the gap in r²SCAN+U was about 1 to 3 eV too narrow (against the measured gaps in Chen and Kaltsoyannis, J. Phys. Chem. C 126, 11426, 2022; Lukens et al., Chemical Science, 2023; and Itoh et al., Journal of Luminescence, 2009).", "r²SCAN+U can choose the wrong magnetic order, or give one to a crystal that really has none."], "caution": "Some of these results are doubtful; see the notes after them.", "values": {"curie_temperature_K": null}, "structure": {"cell": {"a": 5.317, "c": 11.545}, "sites": [["Na", "2a", 0, 0, 0], ["Ce", "2c", 0, 0.5, 0.25], ["Mo", "2b", 0, 0, 0.5], ["Mo", "2d", 0, 0.5, 0.75], ["O", "8g", 0.1437, 0.2362, 0.4137], ["O", "8g", 0.1501, 0.7397, 0.832]], "relaxed_in": "r²SCAN+U (U = 1 eV on Ce and 2.7 eV on Mo)", "starting_structure": "a calculated one from the Materials Project"}, "ground_state": {"method": "r²SCAN+U", "program": "dft", "energy_above_hull_meV_per_atom": 0, "magnetic_order": "ferromagnetic", "kind_of_order_is_decided_in_this_method": false}, "notes_on_the_results": {"notes": ["Because of the f moments of Ce, none of the figures below is given as a value.", "They are fitted to E = −Σ J e·e over pairs of unit vectors, so a positive J favours parallel spins. There are 3 couplings, out to 7.5 Å, which take in those of longer bonds. They have as many terms as there are energies, so nothing tests the fit. The spins are Ce 1.0 μB, by the orders' net moments. Spin–orbit coupling is left out, and the functional describes the f moments of Ce badly, so what follows may be far from the truth.", "The chief couplings in meV, each with the first atom's number of such neighbours: Ce–Ce −0.01 (4 at 5.32 Å), +0.01 (8 at 6.89 Å), 0.00 (4 at 7.52 Å).", "All of one atom's couplings add up to: Ce +0.02 meV.", "Cooled in UppASD, the model ends in a spiral or canted state, 0.02 meV per spin below this order. That gain is 69.7% of the cooled state's energy. In that state the Ce–Ce pairs at 5.32 Å that are parallel in this order have a mean cosine of −1.00, and the Ce–Ce pairs at 6.89 Å that are parallel in this order have a mean cosine of 0.00.", "In a classical Monte Carlo (UppASD) the cooled state orders at 0.09 K, against 0.20 K in mean field. That state isn't the collinear order that was calculated. In one direction its order has next to no stiffness, since its layers or chains are hardly coupled or since couplings cancel, and a lone layer or chain of such spins never quite orders. So the Monte Carlo's figure is only an estimate: the temperature at which the order spreads across the finite sample that was simulated, or across one of its layers. Whether and where the real crystal orders would depend on its anisotropy and on quantum fluctuations, which are left out. The Curie–Weiss temperature is +0.06 K for these classical spins.", "The remaining notes are on the crystal's structure and ground state.", "The magnetic order is undecided, since the lowest states are too close to rank with confidence."]}, "run_times": {"this_property": ["r²SCAN+U single point, 4 runs (24 atoms, spin-polarised): from 18 s (36 k-points) to 51 s (32 k-points) on 16 vCPUs, summing to 2.4 min.", "r²SCAN+U single point, 2 runs (24 atoms, 36 k-points, spin-polarised): 63 to 67 s each on 4 vCPUs (Intel Xeon).", "UppASD, classical Heisenberg Monte Carlo temperature scan with the model's ground state (1 spin and 8 couplings per cell, supercells of some thousands of spins): 44 s on 16 vCPUs (Intel Xeon).", "Together these used 59 vCPU-minutes."]}}